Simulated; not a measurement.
{"formula": "TlMgRu2O8", "space_group": "C2/m", "property": "Mössbauer parameters", "of": {"nucleus": "99Ru"}, "method": {"name": "r²SCAN", "program": "dft", "known_error": "In our tests its isomer shifts missed 11 measured ones by 0.06 mm/s on average, of a range of 1.9."}, "notes": ["The parameters are for atoms at rest. Velocities are for the γ ray of 89.4 keV. The coupling is eQVzz, for the excited level's tabulated quadrupole moment Q of +231 mb (Stone, IAEA, INDC(NDS)-0833, 2021).", "The hyperfine field rests on the calculated magnetic order, leaves out its orbital and dipolar parts, which can be as large, and isn't given as a value. In our tests on two oxides, with parallel spins, it was 0.9 and 2.9 times the measured one.", "The isomer shift is against Ru metal, from the density at the nucleus by a straight line that is fitted to the measured shifts of 11 sites. Four of those are complex ions, which we calculated in salts of our own choice. We haven't compared this nucleus's calculated couplings with measured ones.", "Spin–orbit coupling is left out, which can move the gradients at and beside Tl. In our tests it moved some heavy elements' by next to nothing, and Bi's in Bi₂Se₃ by over half.", "The gradients are those of the magnetic state, whose order, uneven filling of the orbitals or slight distortion can give a site a gradient or an asymmetry that the structure's symmetry forbids.", "The gradient at Ru depends on how its open d shell is filled, which spin–orbit coupling, left out here, can change. In our tests on four salts of Fe with nearly degenerate d orbitals, the splittings were mostly 1.6 to 3 times too large.", "Where the asymmetry is near 1, the signs and Vzz's axis say little.", "The remaining notes are on the crystal's structure and ground state.", "Without a U, r²SCAN can turn an insulating oxide or halide with moments into a metal.", "The magnetic orders were compared without spin–orbit coupling, which is strong on Ru, and can change which is lowest.", "r²SCAN can give a metal moments that are too large, or that the real one lacks, and can choose the wrong order."], "structure": {"cell": {"a": 8.714, "b": 5.79, "c": 7.8, "beta": 94.96}, "sites": [["Tl", "2a", 0, 0, 0], ["Mg", "2c", 0, 0, 0.5], ["Ru", "4i", 0.3791, 0, 0.7098], ["O", "4i", 0.2343, 0, 0.5419], ["O", "4i", 0.3154, 0, 0.9134], ["O", "8j", 0.0107, 0.2476, 0.3084]], "relaxed_in": "r²SCAN", "starting_structure": "a calculated one from the Alexandria database"}, "values": {"sites": {"Ru": {"isomer_shift_mm_per_s": 0.58, "quadrupole_coupling_mm_per_s": -0.17, "Vzz_1e21_V_per_m2": -2.14, "asymmetry": 0.85, "Vzz_axis": "along a", "contact_hyperfine_field_T": null}}}, "ground_state": {"method": "r²SCAN", "program": "dft", "energy_above_hull_meV_per_atom": 124, "magnetic_order": "ferromagnetic"}, "notes_on_the_results": {"notes": ["At Ru the calculation gives a contact hyperfine field of −22.9 T, counted as positive along the crystal's net spin moment.", "By Löwdin's projections, Ru's d orbitals hold 5.89 electrons, and dxy + dx²−y² − (dxz + dyz)/2 − dz² is −0.10, with z along the axis of Vzz. These counts move charge from anions to cations, so they compare only between sites with like neighbours, and to about 0.03 electron. A positive imbalance makes Vzz more positive, but uneven p orbitals, which aren't counted, often outweigh it."]}, "run_times": {"this_property": ["r²SCAN single point with electric field gradients, 2 runs (12 atoms, spin-polarised): 70 s (480 k-points) and 76 s (968 k-points) on 16 vCPUs (Intel Xeon).", "r²SCAN single point (12 atoms, 512 k-points, spin-polarised): 81 s on 16 vCPUs (Intel Xeon).", "Together these used 61 vCPU-minutes."]}}